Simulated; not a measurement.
{"formula": "Y4IrIn", "space_group": "F-43m", "property": "orbital make-up of the electronic states", "method": {"name": "r²SCAN, with Löwdin's projections of the states", "program": "our DFT code", "known_error": "In our tests on 61 crystals, our DFT code and VASP agreed within 0.05 eV on a centre and 1 point on a share nine times in ten, but another choice of orbitals often changes a share by 10 to 60% of itself, and typically moves a centre by 0.1 eV, or by 0.3 for an early metal's d and 0.7 for a metal's p."}, "notes": ["Our DFT code projects the states on free atoms' orbitals, made orthogonal by Löwdin's method, and our own script averages over energy, so counts and shares are approximate.", "A shell's centre is the mean energy of the middle 80% of its filled states, over all its element's atoms, and its marks are the means around their 10% and 90% points. Its count includes its share of the bonds, so a formally empty shell has one too.", "Energies are from the Fermi level, and states are counted down to −12 eV, or −17 for Y 4d, In 5s and In 5p. A shell may have gaps between its marks, so its centre is a mean and needn't be a level. Weight in a distant band can pull a mark far out, and the centre too.", "Densities of states are of both spins, and are converged to about 5%, except beside narrow peaks and in dips. Those at the Fermi level are averaged over about 0.1 eV, so beside a steep edge they take in its tail.", "The rest of the states lies in shells that aren't named, such as most elements' outer s, or in no orbital, as between the atoms. Most metals' empty p shells aren't projected on, so their neighbours' counts and shares take in part of that weight.", "The d shell of Y is wide enough to take in part of the neighbours' states, so its weight in the filled states and at the Fermi level can be too high.", "These states are calculated without spin–orbit coupling, which would split In 5p and Ir 5d.", "The remaining notes are on the crystal's structure and ground state.", "r²SCAN can give a metal moments that are too large, or that the real one lacks, and can choose the wrong order."], "caution": "The crystal's structure or ground state is in some doubt; see the notes after the results.", "values": {"filled_shells": {"Y 4d": {"electrons_per_atom": 2.0, "centre_eV": -1.66, "lower_mark_eV": -3.8, "upper_mark_eV": -0.3}, "Ir 5d": {"electrons_per_atom": 8.1, "centre_eV": -2.74, "lower_mark_eV": -3.3, "upper_mark_eV": -1.9}, "In 5s": {"electrons_per_atom": 1.1, "centre_eV": -5.74, "lower_mark_eV": -7.6, "upper_mark_eV": -3.1}, "In 5p": {"electrons_per_atom": 2.4, "centre_eV": -2.04, "lower_mark_eV": -5.1, "upper_mark_eV": -0.4}}, "states_at_the_fermi_level_per_eV_per_atom": 0.55, "mean_states_per_eV_per_atom_in_ranges_from_the_fermi_level": {"−1.5 to 0 eV": 0.7, "−0.3 to 0 eV": 0.6, "0 to 0.3 eV": 0.72, "0 to 1.5 eV": 0.84}, "shares_at_the_fermi_level_percent": {"Y 4d": 74, "In 5p": 8, "Ir 5d": 3, "the rest": 14}, "states_at_the_fermi_level_per_eV_per_atom_of_its_element": {"Y 4d": 0.61, "Ir 5d": 0.11, "In 5s": 0.007, "In 5p": 0.27}}, "structure": {"cell": {"a": 13.688}, "sites": [["Y", "16e", 0.0987, 0.0987, 0.0987], ["Y", "24f", 0.3093, 0, 0], ["Y", "24g", 0.5581, 0.25, 0.25], ["Ir", "16e", 0.8907, 0.8907, 0.8907], ["In", "16e", 0.333, 0.333, 0.333]], "relaxed_in": "r²SCAN", "starting_structure": "a calculated one from the Materials Project"}, "ground_state": {"method": "r²SCAN", "program": "our DFT code", "energy_above_hull_meV_per_atom": 7, "magnetic_order": "ferromagnetic", "kind_of_order_is_decided_in_this_method": false}, "notes_on_the_results": {"notes": ["Within 1.5 eV of the Fermi level the density of states, per eV and atom and averaged over about 0.1 eV, is highest (1.25) at +0.90 eV. It stays above half of that from +0.08 to +1.08 eV. Within 1.5 eV of the Fermi level it is lowest (0.28) at −1.45 eV.", "The remaining notes are on the crystal's structure and ground state.", "The moments vanish in a run with spin–orbit coupling, so the magnetic order that is given may exist only without it."]}, "run_times": {"this_property": ["Our DFT code, r²SCAN single point with density of states (24 atoms, 5×5×5 k-mesh, 9×9×9 k-mesh for the density of states, spin-polarised): 2.5 min on 16 vCPUs (AMD EPYC)."]}}